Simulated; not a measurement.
{"formula": "YRh4Ga3", "space_group": "R-3m", "property": "phonon-limited electrical resistivity", "method": {"name": "An attempt at harmonic phonons and their coupling to the electrons by linear response in r²SCAN, without spin–orbit coupling, and then at the Boltzmann equation, whose result our own script scales to the converged plasma energy", "program": "dft", "known_error": "In our tests, several metals that have been made had an imaginary phonon in PBEsol, and of the 48 that didn't, three had one in r²SCAN."}, "notes": ["The DFT code relaxed the crystal again in r²SCAN, where its volume is the same. Linear response gave its harmonic phonons and their coupling to the electrons, on a mesh that stands for a supercell 12 Å wide. The electrons' smearing of 0.4 eV, with which the phonons were calculated, can hide a weak charge-density wave. For the sums over the Fermi surface, the phonons and their coupling were interpolated onto a much denser mesh."], "caution": "Some of these results are doubtful; see the notes after them.", "structure": {"cell": {"a": 4.352, "c": 22.068}, "sites": [["Y", "3a", 0, 0, 0], ["Rh", "6c", 0, 0, 0.1303], ["Rh", "6c", 0, 0, 0.3886], ["Ga", "3b", 0, 0, 0.5], ["Ga", "6c", 0, 0, 0.2479]], "relaxed_in": "r²SCAN", "starting_structure": "a calculated one from the Alexandria database"}, "values": {"resistivity_300K_microohm_cm": null}, "ground_state": {"method": "r²SCAN", "program": "dft", "energy_above_hull_meV_per_atom": 23, "magnetic_order": "none"}, "notes_on_the_results": {"notes": ["No value is given. In r²SCAN it has an imaginary harmonic phonon, of 1.4i meV at q = (0.2, 0.4, 1) in the reciprocal axes of the cell that is given, which is small enough to be an error of the meshes or the functional. In that phonon, Rh has 63% of the atoms' mean square displacement, Ga 22% and Y 16%. That displacement is 75% along c and 25% in the plane of a and b. Of the mean square motion between Rh and its nearest neighbours (Ga), 18% is along the bonds and the rest across them. There were 3 runs, in which the phonons' mesh, the k-points and the Fermi surface's mesh stood for supercells of the following widths. At 12, 37 and 100 Å, some phonons came out imaginary between the calculated wavevectors, and λ was 0.38. At 15, 29 and 116 Å, a calculated phonon was imaginary, at 1.6i meV. At 15, 44 and 116 Å, a calculated phonon was imaginary, at 1.4i meV. The last run that gave numbers is the one at 12, 37 and 100 Å.", "The run's numbers follow all the same. They may be far off.", "By the Boltzmann equation, phonons give a perfect crystal 23.1 μΩ cm at 300 K, as the inverse of its mean conductivity. It is 17.9 in the plane of a and b, and 54.9 along c.", "Carriers, in r²SCAN: a plasma energy of 4.06 eV, 0.25 states per eV per atom at the Fermi level, and a root mean square speed of 0.62 × 10⁶ m/s. The plasma energy is a root mean square over directions. It is 4.58 in the plane of a and b, and 2.75 along c.", "Scattering: λ = 0.38, and λ_tr = 0.36 with each collision counted by how much it turns the current. Half of λ_tr comes from phonons under 5.5 meV. The lifetime, by Drude's formula, is 12.8 fs.", "In μΩ cm, the resistivity is 1207 λ_tr over the square of the plasma energy in eV, times 0.98 for how fully 300 K excites the phonons, and times 0.89 for the rest: the current favours the states that scatter least, and the bands change within kT of the Fermi level. With only the temperature and the phonons' excitation changed, as in Ziman's formula, it rises by 0.345% per K at 300 K, and falls to 4.89 μΩ cm at 77 K, where that formula errs high. Half of the resistivity at 77 K comes from phonons under 3.9 meV.", "The mean free path, weighted by the current, is 11.4 nm. A square wire 8 nm wide along the best of three directions at right angles would have 35.3 μΩ cm, if its walls scatter every electron diffusely. Wires in other directions may differ: in our two tests on cubic metals, they gave up to 7% more in NiAl, and about twice as much in ReO₃.", "By Drude's formula, the resistivity is scaled from the plasma energy on the Fermi surface's mesh to the converged one. The mean free path isn't scaled, and its change with the mesh isn't given. With an eighth of the points on the mesh for the Fermi surface, the resistivity comes out 5% higher, and changes by up to 6% along single directions, and the wire's differs by 3%. That is usually mostly the coarser mesh's own error, and no error bar. The full mesh's density of states is within 3% of the converged one. These numbers are from the run at 12, 37 and 100 Å. At q = (0, 0, 1.5) and q = (0.5, 0, 0.5) in the reciprocal axes of the cell that is given, where a distortion would double the primitive cell, the phonons are merely interpolated, so an instability there could be missed. The usual correction of the interpolated phonons, from a finer mesh of k-points, couldn't be had, so they are interpolated plainly, which can put λ a fifth or more off."]}, "run_times": {"this_property": ["r²SCAN single point, 2 runs (8 atoms): 5 s (81 k-points) and 19 s (864 k-points) on 4 vCPUs (Intel Xeon).", "r²SCAN relaxation (8 atoms, 392 k-points, 3 steps): 7 s on 16 vCPUs (Intel Xeon).", "r²SCAN DFPT electron–phonon coupling with its ground state, Boltzmann resistivity and Eliashberg equations (8 atoms, 432 k-points, 16-point q-mesh, 8,192-point fine k- and q-mesh): 8.1 min on 60 vCPUs (Intel Xeon).", "r²SCAN DFPT electron–phonon coupling with its ground state, Boltzmann resistivity and Eliashberg equations, completed despite an imaginary phonon, 2 runs (8 atoms, 25-point q-mesh, 12,800-point fine k- and q-mesh): 60 min (200 k-points) and 60 min (675 k-points) on 60 vCPUs (Intel Xeon).", "Together these used 128 vCPU-hours."]}}